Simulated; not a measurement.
{"formula": "Al8Si", "space_group": "I4/mmm", "property": "orbital make-up of the electronic states", "method": {"name": "r²SCAN, with Löwdin's projections of the states", "program": "our DFT code", "known_error": "In our tests on 61 crystals, our DFT code and VASP agreed within 0.05 eV on a centre and 1 point on a share nine times in ten, but another choice of orbitals often changes a share by 10 to 60% of itself, and typically moves a centre by 0.1 eV, or by 0.3 for an early metal's d and 0.7 for a metal's p."}, "notes": ["Our DFT code projects the states on free atoms' orbitals, made orthogonal by Löwdin's method, and our own script averages over energy, so counts and shares are approximate.", "A shell's centre is the mean energy of the middle 80% of its filled states, over all its element's atoms, and its marks are the means around their 10% and 90% points. Its count includes its share of the bonds, so a formally empty shell has one too.", "Energies are from the Fermi level, and states are counted down to −17 eV. A shell may have gaps between its marks, so its centre is a mean and needn't be a level. Weight in a distant band can pull a mark far out, and the centre too.", "Densities of states are of both spins, and are converged to about 5%, except beside narrow peaks and in dips. Those at the Fermi level are averaged over about 0.1 eV, so beside a steep edge they take in its tail.", "The rest of the states lies in shells that aren't named, such as most elements' outer s, or in no orbital, as between the atoms."], "structure": {"cell": {"a": 8.403, "c": 3.987}, "sites": [["Al", "8h", 0.3341, 0.3341, 0], ["Al", "8i", 0.3322, 0, 0], ["Si", "2a", 0, 0, 0]], "relaxed_in": "r²SCAN", "starting_structure": "a calculated one from the Alexandria database"}, "values": {"filled_shells": {"Al 3p": {"electrons_per_atom": 2.0, "centre_eV": -4.71, "lower_mark_eV": -9.6, "upper_mark_eV": -0.9}, "Si 3p": {"electrons_per_atom": 2.6, "centre_eV": -4.44, "lower_mark_eV": -8.6, "upper_mark_eV": -0.9}}, "states_at_the_fermi_level_per_eV_per_atom": 0.38, "mean_states_per_eV_per_atom_in_ranges_from_the_fermi_level": {"−1.5 to 0 eV": 0.36, "−0.3 to 0 eV": 0.36, "0 to 0.3 eV": 0.38, "0 to 1.5 eV": 0.38}, "shares_at_the_fermi_level_percent": {"Al 3p": 56, "Si 3p": 9, "the rest": 35}, "states_at_the_fermi_level_per_eV_per_atom_of_its_element": {"Al 3p": 0.24, "Si 3p": 0.31}}, "ground_state": {"method": "r²SCAN", "program": "our DFT code", "energy_above_hull_meV_per_atom": 64, "magnetic_order": "none"}, "notes_on_the_results": {"notes": ["Within 1.5 eV of the Fermi level the density of states, per eV and atom and averaged over about 0.1 eV, is highest (0.43) at the upper end of that range. Within 1.5 eV of the Fermi level it is lowest (0.33) at −0.65 eV."]}, "run_times": {"this_property": ["Our DFT code, r²SCAN single point with density of states (9 atoms, 10×10×10 k-mesh, 18×18×18 k-mesh for the density of states): 10 s on 16 vCPUs (AMD EPYC)."]}}